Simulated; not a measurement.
{"material": "amorphous SiO₂/largely crystalline HfO₂ with an oxide layer of 75% Ta and 25% Sr", "family": "dipole layers between amorphous silica and largely crystalline hafnia", "design": {"dopant": "Ta", "codopant": "Sr", "share": 25}, "added_cations_1e14_per_cm2": {"Sr": 1.81, "Ta": 5.44}, "method": "Learned potentials made this structure. NEP89 quenched the two films, and PET-MAD relaxed them, and then, with every mass set to 25 u, melted the middle of the stack at 5000 K, held it at 3200 K for 4.5 ps, cooled it to 1400 K in 9 ps and then to 100 K, and relaxed it. r²SCAN at 500 eV (PAW, Γ point, dipole correction) then relaxed it for up to 12 steps, towards 0.12 eV/Å. Atoms tagged 0 stayed where the potentials put them, and those tagged 2 moved as one body. The undoped stacks' and crystalline oxides' values were calculated beforehand in the DFT code, with the same PAW files. A threshold shift is the vacuum step of a blank, which is the same stack with a layer of HfO₂, less this stack's.", "check_against_measurements": "This method missed its check: for six elements, differences between mean shifts were 0.32 V off, where 0.25 was allowed and predicting no change gives 0.44. That supports a large change's direction, and not its size. The other quantities are unchecked. Measured with Sr alone, in other stacks: the most negative of five caps of unknown dose (Kirsch et al., Applied Physics Letters, 2008), whose shifts were 0.25 to 0.6 V in size (Sivasubramani et al., VLSI Symposium 2007).", "limits": "There is no silicon channel, gate metal or fixed charge, and the layer was put at the interface by hand. The potentials have no explicit long-range electrostatics. PET-MAD's energies favour large dipoles more than r²SCAN's do, so it probably exaggerates differences between layers. The slab's free faces can set its gap. The melt's height is fixed by an assumed volume for each oxide, which the added thickness mostly repeats.", "note": "This is one small glass. Its step scatters from glass to glass by 0.6 to 1.2 V, depending on the layer, so only the mean of many is a prediction. A state's shares are as the DFT code divides it among the atoms, and another division would give other shares.", "zero_of_the_shifts": "The blank only adds HfO₂ to HfO₂, which should shift nothing, yet its vacuum step lies 0.26 ± 0.05 V from that of the stack with no layer, for an unknown cause. So the zero of these shifts is unsure by about that much, and those from the blank were mostly more negative than the measured ones.", "threshold_shift_of_all_cells_V": {"mean": -0.465, "standard_error": 0.065, "cells": 127, "mean_from_the_stack_with_no_layer": -0.205}, "r2SCAN": {"vacuum_step_hafnia_less_silica_eV": -1.323, "slab_gap_eV": 4.219, "highest_filled_state_shares": {"O": 0.95, "Si": 0.01, "Hf": 0.03, "Ta": 0.01, "Sr": 0.0}, "lowest_empty_state_shares": {"O": 0.36, "Si": 0.0, "Hf": 0.14, "Ta": 0.49, "Sr": 0.01}, "threshold_shift_V": -0.676, "largest_force_left_eV_per_angstrom": 0.112, "dopants": {"Sr": {"effective_coordination_number": 5.33, "oxygen_bond_angstrom": 2.586, "share_of_its_oxygens_on_Si": 0.27, "share_of_its_oxygens_on_Hf": 0.73}, "Ta": {"effective_coordination_number": 5.31, "oxygen_bond_angstrom": 1.955, "share_of_its_oxygens_on_Si": 0.15, "share_of_its_oxygens_on_Hf": 0.63}}, "Si_O_Si_bridges": 44, "oxygens_on_one_Si": 8, "O_O_bonds": 0}, "HSE06_on_that_structure": {"vacuum_step_hafnia_less_silica_eV": -1.456, "slab_gap_eV": 5.321}, "structure_from_the_learned_potentials": {"cell_angstrom": [10.5, 10.5, 29.0], "elements": "O O O O Si O O Si O O O Si O O Si O O Si O O O O O O O O O O Si O Si O Si O O Si O Si O O O O Si O Si O O Si O O Si Si Si O O Si O O O O O Si Si O Si Si O Si Si Si O O O O O O O O O O O Hf Hf O Hf Hf O O O O O O O O O O O O O Hf O Hf O Hf O O O Hf O O O O Hf O O O O O Hf O Hf O Hf Hf Hf Hf Hf Hf Hf Hf O O O Hf Hf O O Hf O O O Hf O Hf Ta O O O Ta O Ta O O O O O O O O O Ta Ta Sr O Sr Ta O O O", "tags": "1011110101001111001100110100100110001000100101010101011100000001010010011121111122212121112221212222221212111222111122121121111121221222222211121111111111111111111111111", "positions_angstrom": [[0.735, 1.557, 9.916], [8.316, 8.392, 5.217], [1.616, 7.417, 10.81], [1.359, 2.504, 12.518], [1.314, 1.269, 11.459], [4.159, 8.7, 18.447], [6.318, 6.711, 5.038], [4.822, 2.232, 12.732], [1.421, 1.264, 5.292], [5.273, 0.211, 10.297], [6.534, 1.057, 5.717], [5.37, 5.598, 5.73], [3.514, 8.976, 11.018], [4.296, 5.054, 9.386], [7.786, 1.59, 13.02], [8.246, 2.382, 11.677], [9.181, 1.003, 5.358], [1.27, 0.757, 8.589], [7.183, 1.569, 9.379], [4.544, 0.597, 12.701], [0.269, 9.429, 5.493], [5.67, 9.144, 5.525], [1.779, 3.89, 14.942], [3.264, 7.499, 8.78], [2.613, 5.385, 7.333], [6.666, 3.991, 10.165], [7.86, 4.992, 7.894], [8.038, 2.604, 7.075], [5.078, 3.735, 9.932], [3.978, 0.631, 5.493], [2.709, 4.539, 5.949], [9.122, 6.255, 9.856], [2.436, 8.435, 9.85], [3.137, 3.019, 6.246], [5.168, 0.045, 7.79], [8.206, 8.943, 8.117], [1.594, 9.667, 9.187], [0.126, 0.5, 5.876], [1.202, 4.577, 5.357], [2.591, 0.856, 7.662], [2.825, 0.973, 10.954], [9.595, 8.329, 7.539], [6.825, 8.054, 5.8], [6.294, 2.249, 13.434], [2.78, 1.459, 6.161], [4.854, 2.501, 8.869], [8.992, 4.563, 5.555], [2.265, 3.54, 13.442], [10.44, 6.802, 5.564], [1.77, 9.064, 17.843], [10.389, 5.257, 6.037], [8.602, 7.585, 10.692], [3.793, 6.082, 8.174], [9.497, 8.292, 11.876], [9.179, 3.565, 9.58], [4.037, 10.478, 11.283], [3.939, 5.173, 5.061], [8.042, 10.459, 7.552], [7.034, 8.044, 7.429], [0.086, 0.824, 7.488], [4.993, 6.322, 7.131], [9.786, 8.22, 5.923], [7.77, 4.099, 6.545], [8.277, 8.828, 9.684], [9.235, 4.966, 8.764], [5.652, 1.074, 9.006], [6.305, 4.276, 5.886], [5.329, 0.082, 6.168], [7.838, 2.844, 10.181], [7.97, 1.132, 6.44], [10.423, 5.112, 7.672], [2.324, 4.912, 12.607], [6.86, 6.793, 19.989], [6.349, 3.756, 18.81], [5.636, 7.043, 23.907], [7.769, 0.508, 16.794], [4.409, 3.548, 20.382], [7.215, 3.283, 16.269], [4.576, 0.021, 20.278], [7.13, 5.994, 17.324], [8.399, 1.792, 22.145], [1.679, 8.789, 23.534], [4.265, 0.04, 22.434], [4.583, 5.758, 18.081], [9.513, 3.542, 22.434], [5.45, 5.28, 19.862], [5.677, 5.287, 21.951], [10.464, 3.372, 16.558], [3.174, 0.037, 16.305], [1.807, 7.1, 16.326], [8.078, 7.038, 23.96], [2.826, 0.04, 23.958], [3.15, 5.29, 22.146], [9.748, 5.827, 18.083], [0.386, 7.042, 23.906], [4.349, 7.004, 20.362], [5.636, 3.539, 23.909], [0.429, 8.788, 21.949], [2.827, 3.539, 23.962], [1.678, 5.289, 23.534], [8.078, 0.039, 23.958], [6.931, 8.789, 23.535], [0.603, 9.739, 15.186], [1.679, 1.788, 23.534], [10.295, 3.529, 20.138], [0.427, 5.29, 21.948], [9.708, 10.492, 20.243], [0.568, 8.809, 19.688], [9.043, 8.867, 14.311], [3.15, 1.791, 22.145], [8.401, 8.789, 22.145], [8.398, 5.291, 22.144], [8.245, 7.088, 18.589], [9.741, 1.336, 18.092], [1.751, 10.488, 19.968], [9.691, 7.072, 20.291], [8.078, 3.541, 23.961], [5.677, 1.782, 21.952], [2.341, 6.865, 12.577], [0.426, 1.781, 21.95], [2.146, 3.433, 16.936], [4.178, 3.498, 16.757], [6.93, 1.788, 23.536], [2.966, 7.008, 17.999], [3.19, 0.067, 18.452], [0.403, 5.424, 19.617], [0.46, 1.643, 19.714], [8.901, 2.225, 16.243], [4.264, 3.541, 22.438], [5.588, 1.962, 19.701], [2.827, 7.039, 23.959], [5.678, 8.788, 21.951], [0.552, 7.044, 13.554], [9.515, 0.041, 22.433], [6.93, 5.29, 23.536], [3.15, 8.79, 22.144], [0.386, 3.542, 23.904], [4.265, 7.042, 22.435], [5.637, 0.041, 23.907], [0.386, 0.04, 23.906], [8.755, 1.864, 14.286], [5.536, 8.612, 19.87], [9.538, 8.799, 18.293], [9.515, 7.04, 22.432], [5.281, 7.219, 14.595], [4.638, 3.109, 11.381], [7.065, 8.925, 18.577], [0.642, 10.498, 12.235], [7.54, 8.596, 13.183], [1.891, 4.978, 18.153], [5.873, 4.52, 16.873], [4.848, 1.204, 18.061], [7.221, 7.519, 11.574], [3.72, 2.818, 13.743], [4.099, 7.986, 15.886], [7.614, 0.02, 12.698], [4.296, 6.885, 13.093], [7.3, 0.94, 19.647], [1.701, 7.09, 19.605], [5.33, 5.453, 15.334], [8.372, 10.447, 18.492], [2.234, 8.972, 15.753], [5.46, 0.752, 15.676], [5.926, 9.088, 14.141], [10.378, 5.728, 15.66], [0.226, 8.966, 13.397], [7.179, 6.978, 14.2], [2.313, 8.699, 13.766], [1.989, 1.941, 18.329]]}, "structure_after_r2SCAN": {"cell_angstrom": [10.5, 10.5, 29.0], "elements": "O O O O Si O O Si O O O Si O O Si O O Si O O O O O O O O O O Si O Si O Si O O Si O Si O O O O Si O Si O O Si O O Si Si Si O O Si O O O O O Si Si O Si Si O Si Si Si O O O O O O O O O O O Hf Hf O Hf Hf O O O O O O O O O O O O O Hf O Hf O Hf O O O Hf O O O O Hf O O O O O Hf O Hf O Hf Hf Hf Hf Hf Hf Hf Hf O O O Hf Hf O O Hf O O O Hf O Hf Ta O O O Ta O Ta O O O O O O O O O Ta Ta Sr O Sr Ta O O O", "tags": "1011110101001111001100110100100110001000100101010101011100000001010010011121111122212121112221212222221212111222111122121121111121221222222211121111111111111111111111111", "positions_angstrom": [[0.651, 1.514, 9.898], [8.316, 8.392, 5.217], [1.529, 7.382, 10.682], [1.173, 2.359, 12.506], [1.187, 1.155, 11.43], [3.771, 8.338, 18.137], [6.318, 6.711, 5.038], [4.69, 2.214, 12.667], [1.421, 1.264, 5.292], [5.189, 0.274, 10.302], [6.534, 1.057, 5.717], [5.37, 5.598, 5.73], [3.471, 8.949, 10.948], [4.279, 5.066, 9.388], [7.633, 1.467, 12.883], [8.213, 2.305, 11.619], [9.181, 1.003, 5.358], [1.27, 0.757, 8.589], [7.146, 1.558, 9.338], [4.4, 0.566, 12.697], [0.269, 9.429, 5.493], [5.67, 9.144, 5.525], [1.511, 3.748, 14.842], [3.258, 7.507, 8.732], [2.613, 5.385, 7.333], [6.628, 3.961, 10.167], [7.86, 4.992, 7.894], [8.038, 2.604, 7.075], [5.04, 3.729, 9.907], [3.978, 0.631, 5.493], [2.709, 4.539, 5.949], [9.115, 6.234, 9.821], [2.4, 8.42, 9.786], [3.137, 3.019, 6.246], [5.168, 0.045, 7.79], [8.206, 8.943, 8.117], [1.567, 9.658, 9.14], [0.126, 0.5, 5.876], [1.202, 4.577, 5.357], [2.591, 0.856, 7.662], [2.717, 0.922, 10.937], [9.595, 8.329, 7.539], [6.825, 8.054, 5.8], [6.187, 2.202, 13.288], [2.78, 1.459, 6.161], [4.829, 2.518, 8.818], [8.992, 4.563, 5.555], [2.074, 3.425, 13.37], [10.44, 6.802, 5.564], [1.379, 8.637, 17.741], [10.389, 5.257, 6.037], [8.494, 7.518, 10.61], [3.793, 6.082, 8.174], [9.354, 8.171, 11.819], [9.154, 3.562, 9.575], [3.951, 10.451, 11.257], [3.939, 5.173, 5.061], [8.042, 10.459, 7.552], [7.034, 8.044, 7.429], [0.086, 0.824, 7.488], [4.993, 6.322, 7.131], [9.786, 8.22, 5.923], [7.77, 4.099, 6.545], [8.238, 8.826, 9.677], [9.235, 4.966, 8.764], [5.611, 1.088, 8.994], [6.305, 4.276, 5.886], [5.329, 0.082, 6.168], [7.808, 2.825, 10.145], [7.97, 1.132, 6.44], [10.423, 5.112, 7.672], [2.103, 4.77, 12.496], [6.367, 6.488, 19.716], [5.962, 3.396, 18.6], [5.093, 6.682, 23.619], [7.353, 0.235, 16.524], [3.916, 3.21, 20.088], [6.849, 3.014, 16.067], [4.072, -0.356, 20.009], [6.664, 5.681, 17.097], [7.855, 1.43, 21.857], [1.135, 8.427, 23.246], [3.722, -0.321, 22.146], [4.164, 5.385, 17.819], [8.969, 3.181, 22.146], [5.037, 4.906, 19.578], [5.134, 4.925, 21.663], [10.156, 3.076, 16.41], [2.804, -0.306, 16.192], [1.72, 6.702, 16.202], [7.535, 6.677, 23.672], [2.283, -0.322, 23.67], [2.606, 4.929, 21.858], [9.337, 5.546, 17.769], [-0.158, 6.68, 23.618], [3.823, 6.641, 20.036], [5.093, 3.178, 23.621], [-0.115, 8.427, 21.661], [2.283, 3.178, 23.674], [1.135, 4.928, 23.246], [7.534, -0.322, 23.67], [6.387, 8.427, 23.247], [0.431, 9.349, 15.135], [1.135, 1.426, 23.246], [9.736, 3.173, 19.871], [-0.117, 4.929, 21.659], [9.207, 10.142, 19.96], [0.085, 8.48, 19.441], [8.84, 8.86, 14.157], [2.606, 1.43, 21.857], [7.857, 8.428, 21.857], [7.855, 4.929, 21.856], [7.796, 6.775, 18.312], [9.311, 1.002, 17.85], [1.251, 10.154, 19.775], [9.126, 6.697, 20.013], [7.534, 3.18, 23.673], [5.133, 1.42, 21.664], [2.174, 6.715, 12.424], [-0.117, 1.419, 21.662], [1.766, 3.136, 16.816], [3.798, 3.17, 16.523], [6.386, 1.426, 23.248], [2.541, 6.633, 18.075], [2.738, -0.267, 18.294], [-0.128, 5.063, 19.374], [-0.009, 1.307, 19.475], [8.545, 1.978, 16.1], [3.72, 3.18, 22.15], [5.152, 1.646, 19.434], [2.283, 6.678, 23.671], [5.134, 8.426, 21.663], [0.38, 6.882, 13.426], [8.972, -0.321, 22.144], [6.386, 4.928, 23.248], [2.606, 8.428, 21.856], [-0.157, 3.18, 23.615], [3.721, 6.68, 22.147], [5.093, -0.321, 23.619], [-0.158, -0.321, 23.618], [8.6, 1.643, 14.162], [5.101, 8.257, 19.581], [9.089, 8.472, 18.001], [8.972, 6.679, 22.144], [5.14, 6.954, 14.294], [4.523, 3.093, 11.32], [6.614, 8.589, 18.278], [0.53, 10.357, 12.161], [7.377, 8.499, 13.014], [1.487, 4.626, 18.093], [5.446, 4.22, 16.572], [4.385, 0.886, 17.84], [7.084, 7.394, 11.413], [3.559, 2.776, 13.657], [3.989, 7.836, 15.484], [7.405, -0.08, 12.501], [4.168, 6.669, 12.772], [6.813, 0.539, 19.388], [1.153, 6.724, 19.54], [5.046, 5.15, 14.993], [7.918, 10.11, 18.211], [2.082, 8.55, 15.613], [5.055, 0.353, 15.449], [5.694, 8.882, 13.814], [10.147, 5.465, 15.394], [0.065, 8.816, 13.302], [7.066, 6.85, 14.068], [2.157, 8.506, 13.604], [1.565, 1.6, 18.144]]}, "run_times": ["melt and quench of 2 cells with the learned potential PET-MAD, 64 runs (169 atoms): 2,132 to 3,980 s each on 4 vCPUs (AMD EPYC, Intel Xeon).", "r²SCAN relaxation, 128 runs (169 atoms): 130 to 752 s each on 16 vCPUs (AMD EPYC, Intel Xeon).", "HSE06 single point, 4 runs (169 atoms): 419 to 652 s each on 16 vCPUs (AMD EPYC)."]}